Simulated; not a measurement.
{"what": "The passage of one In atom through monolayer 1H-TaS₂ with one S vacancy in the upper face.", "series": ["Metals through monolayer 1H-TaS₂ with one S vacancy in the upper face (the metal changes)", "In through openings in monolayer 1H-TaS₂ (the opening changes)", "In through sheets with one chalcogen vacancy in the upper face (the sheet changes)"], "method": "Plane-wave PAW DFT in our DFT code, with a smooth cutoff about 360 eV, Gaussian smearing of 0.1 eV, a dipole correction and a search for lower electronic states at each minimum and top. Structures, and every value that names no other method, are from rev-vdW-DF2 on a shifted 2×2 k-mesh, at its own lattice constant. The values of r²SCAN+rVV10, RPBE are single points at those structures, and not their own minima or saddles. RPBE has no dispersion. In our tests r²SCAN+rVV10 made cells of this sheet magnetic with no guest, which is probably false and makes that method's values noisy. Each value under energies includes the change that rev-vdW-DF2 gave on a shifted 4×4 k-mesh. The periodic cell is neutral, with one guest, and the sheet free-standing, with no substrate, metal film or field. Energies are static, with no zero-point or thermal terms, and with collinear spin and no spin–orbit coupling.", "search": "The learned potential PET-MAD-S 1.6 proposed the structures: it dropped the atom on up to ten spots of each face (or of one, where they're alike) and put it at 16 random places in the sheet, all within 2.5 Å of the defect's middle, and relaxed 14 ways through, of which 3 had their minima relaxed in DFT. The minima and tops given here were then relaxed in rev-vdW-DF2, with every atom free and the cell fixed, the tops by a climbing elastic band. The atom was also dropped into the widest channel in rev-vdW-DF2 itself. The path is the lowest over all those hops, which may be joined through copies by symmetry. Hops that looked far lower than the highest weren't climbed. No path was tried on which the atom stays behind in place of one of the sheet's, so a lower route may exist. The landings and the path were chosen on the coarser k-mesh. In choosing the deepest minimum, two more within 0.15 eV of the lowest were also compared on the finer one.", "lab_check": "The barriers are unchecked, as we found no measured one for a metal's passage through a known opening. Against related measurements, mostly on supported sheets or bulk crystals, r²SCAN+rVV10 missed two of our marks. Taking a top under the free atom's energy plus 0.3 eV as passable, it gave 4 of 5 reported outcomes (3 of them inferred with DFT's help), but not the only one that was blocked, Au at bilayer silica. For K on graphene it gave a binding 46% (0.46 eV) stronger, and a height just over 7% lower, than those on graphite, against marks of 25% and 7%. It met our marks on 6 bond lengths in graphene's holes (1.2% off on average; 4 are EXAFS fits of N-doped carbon powders) and on adatoms' sites and magnetism (5 of 6 right, but not Co's site).", "known_errors": "The search can miss a lower path or minimum. A second one, with other random starts and twice the effort, moved 5 of 58 random cases' barriers by over 0.1 eV: one down by 0.4 eV (53%), and four up by 8 to 14%. Another learned potential led DFT to a barrier over 0.1 eV lower in 2 of 27 (by 4 to 5%), and to such a deeper minimum in 1 of 28 (by 7% of its binding). Cells about twice as large moved 10 barriers by 0.05 eV on average (1.5% of their mean, but 45% of the smallest), and their binding energies by up to 7%, though the cases that depend most on the k-mesh weren't among them. In 4 cases VASP, on the same structures, differed by up to 0.02 eV in the barrier (at most 8%) and up to 0.13 eV in the binding energy (29% of that one).", "definitions": "A minimum counts if the guest has pulled none of the sheet's atoms from its place and lies within 3.3 Å of the defect's axis, or else only where no other was found. A landing is the lowest such one that an atom dropped from that side relaxed into, which can lie within the sheet, or at which the proposed paths stopped at over 2.1 Å from the middle on that side, if the way from there has the same top. A barrier is the path's top over that landing, so it leaves out the energy to get away again afterwards. The binding energy is the free atom's and the empty sheet's, less that of the deepest minimum that counts, which needn't lie on the path. A height is over the sheet's middle plane, as that lies about the atom. The solid metal is tetragonal In.", "empty_sheet": {"cell": "Ta16S31", "unstrained_lattice_constant_A": 3.325, "faces_are_alike": false, "widest_straight_channel_radius_to_the_nuclei_A": 1.9, "cell_moment_muB": {"rev-vdW-DF2": 0.0, "r²SCAN+rVV10": 0.07, "RPBE": 0.0}, "work_function_of_the_upper_face_eV": 5.92, "about": "This is the lowest form that was found from starts near the plain cut. One whose atoms have hopped to other sites could be lower.", "largest_move_as_the_opening_relaxed_A": 0.66}, "free_atom_moment_muB": {"rev-vdW-DF2": 1.0, "r²SCAN+rVV10": 1.0, "RPBE": 1.0}, "energies": {"barrier_from_above_eV": {"rev-vdW-DF2": 4.42, "r²SCAN+rVV10": 4.29, "RPBE": 4.41}, "barrier_from_below_eV": {"rev-vdW-DF2": 4.55, "r²SCAN+rVV10": 4.48, "RPBE": 4.59}, "binding_energy_eV": {"rev-vdW-DF2": 2.74, "r²SCAN+rVV10": 2.78, "RPBE": 2.17}, "top_over_the_free_atom_eV": {"rev-vdW-DF2": 1.82, "r²SCAN+rVV10": 1.7, "RPBE": 2.41}, "deepest_minimum_over_the_solid_metal_eV": {"rev-vdW-DF2": -0.31}, "top_over_the_solid_metal_eV": {"rev-vdW-DF2": 4.24}, "deepest_minimum_over_an_adatom_on_the_perfect_sheet_eV": {"rev-vdW-DF2": 0.45, "r²SCAN+rVV10": 0.26, "RPBE": 0.4}, "top_over_an_adatom_on_the_perfect_sheet_eV": {"rev-vdW-DF2": 5.0, "r²SCAN+rVV10": 4.74, "RPBE": 4.99}}, "agreement": {"barrier_from_above": "The 3 functionals span 0.13 eV (3% of rev-vdW-DF2's value), and agree on the sign.", "binding_energy": "The 3 functionals span 0.61 eV (22% of rev-vdW-DF2's value), and agree on the sign.", "top_over_the_free_atom": "The 3 functionals span 0.71 eV (39% of rev-vdW-DF2's value), and agree on the sign."}, "rates": {"about": "log₁₀ of the passages a second of an atom at the upper landing, by Arrhenius's law with an assumed, and not calculated, attempt frequency of 10¹³ per second. It leaves out getting away on the far side, and the atom's leaving by easier ways.", "at_100_C": {"rev-vdW-DF2": -46.7, "r²SCAN+rVV10": -44.9, "RPBE": -46.6, "spread_in_decades": 1.8}, "at_400_C": {"rev-vdW-DF2": -20.1, "r²SCAN+rVV10": -19.1, "RPBE": -20.0, "spread_in_decades": 1.0}}, "landing_from_above": {"height_A": 3.03, "nearest_neighbours_A": {"S": [2.97, 2.97], "Ta": [3.73, 3.74]}, "guest_hirshfeld_moment_muB": 0.0, "guest_bader_charge_e": 0.63, "largest_move_of_a_sheet_atom_A": 0.13, "cell_moment_muB": {"rev-vdW-DF2": 0.0, "r²SCAN+rVV10": 0.31, "RPBE": 0.0}, "work_function_of_the_upper_face_eV": 5.34}, "landing_from_below": {"height_A": -3.65, "nearest_neighbours_A": {"S": [2.87, 2.88, 3.05], "Ta": [3.62]}, "guest_hirshfeld_moment_muB": 0.0, "guest_bader_charge_e": 0.7, "largest_move_of_a_sheet_atom_A": 0.08, "cell_moment_muB": {"rev-vdW-DF2": 0.0, "r²SCAN+rVV10": 0.36, "RPBE": 0.0}, "work_function_of_the_upper_face_eV": 5.88}, "top_of_the_path": {"height_A": -1.12, "nearest_neighbours_A": {"S": [2.36, 2.39, 2.53], "Ta": [2.89, 3.19]}, "guest_hirshfeld_moment_muB": 0.0, "guest_bader_charge_e": 0.87, "sheet_bonds_opened": ["S–Ta from 2.38 to 4.79 Å", "S–Ta from 2.42 to 4.20 Å", "S–Ta from 2.51 to 4.49 Å"], "sheet_bonds_made": ["S–Ta from 3.92 to 2.43 Å"], "largest_move_of_a_sheet_atom_A": 1.82, "cell_moment_muB": {"rev-vdW-DF2": 0.0, "r²SCAN+rVV10": 0.71, "RPBE": 0.0}, "work_function_of_the_upper_face_eV": 5.65, "energy_of_bending_the_sheet_alone_eV": 4.97}, "lower_minimum_away_from_the_opening": {"under_the_deepest_that_counts_eV": 0.3, "height_A": 3.72, "from_the_axis_A": 5.18, "nearest_neighbours_A": {"S": [2.84, 2.9, 2.95], "Ta": [3.73]}}, "path": {"about": "From above to below, in rev-vdW-DF2, without the finer mesh. Energies count from the landing from above, and the images' include the smearing's entropy.", "steps": [{"minimum_eV": 0.0, "height_A": 3.03, "nearest_neighbours_A": {"S": [2.97, 2.97], "Ta": [3.73, 3.74]}}, {"hop": "climbed", "top_eV": 4.42, "images_height_A": [3.03, 3.12, 3.01, 1.9, 0.37, -1.12, -3.27, -3.04, -3.65], "images_eV": [0.0, 1.03, 1.35, 2.77, 3.89, 4.43, 2.46, 0.79, -0.14], "images_cell_moment_muB": [0, 0, 0, 0, 0, 0, 0, 0, 0]}, {"minimum_eV": -0.14, "height_A": -3.65, "nearest_neighbours_A": {"S": [2.87, 2.88, 3.05], "Ta": [3.62]}}], "crosses_this_far_from_the_axis_A": 0.9, "higher_paths_tops_eV": [4.59, 4.62]}, "structures": {"about": "Cartesian positions in Å, from rev-vdW-DF2, of the guest and of 24 of the sheet's atoms about its way.", "cell": [[13.302, 0.0, 0.0], [-6.651, 11.52, 0.0], [0.0, 0.0, 17.0]], "empty": ["Ta -1.92 1.11 -0.05", "S 0.00 0.00 -0.91", "Ta -3.37 3.79 0.00", "S -1.64 2.89 1.57", "S -1.68 2.93 -1.62", "Ta 0.00 -2.22 -0.06", "S 1.67 -2.86 1.57", "S 1.70 -2.92 -1.63", "Ta 1.93 1.11 -0.06", "S 3.31 -0.02 1.57", "S 3.38 -0.01 -1.63", "Ta 0.00 3.83 -0.02", "S 1.64 2.88 1.57", "S 1.68 2.93 -1.63", "Ta 3.33 -1.92 -0.02", "Ta 3.36 3.80 0.00", "Ta -4.97 1.02 0.00", "S -3.32 -0.02 1.57", "S -3.37 -0.01 -1.62", "S -5.01 2.89 1.59", "S -5.02 2.90 -1.59", "Ta -3.32 -1.92 -0.02", "S -1.67 -2.86 1.57", "S -1.70 -2.92 -1.63"], "landing_from_above": ["In 0.00 0.91 3.09", "Ta -1.89 1.09 -0.12", "S 0.00 -0.02 -1.03", "Ta -3.37 3.80 0.01", "S -1.62 2.86 1.56", "S -1.69 2.95 -1.64", "Ta 0.00 -2.20 -0.07", "S 1.67 -2.85 1.57", "S 1.70 -2.93 -1.63", "Ta 1.89 1.09 -0.12", "S 3.26 -0.02 1.56", "S 3.40 -0.01 -1.64", "Ta 0.00 3.85 -0.05", "S 1.62 2.86 1.56", "S 1.69 2.95 -1.64", "Ta 3.31 -1.91 -0.03", "Ta 3.36 3.80 0.01", "Ta -4.96 1.01 0.02", "S -3.26 -0.02 1.56", "S -3.40 -0.01 -1.63", "S -5.00 2.88 1.61", "S -5.02 2.89 -1.57", "Ta -3.31 -1.91 -0.03", "S -1.67 -2.85 1.57", "S -1.70 -2.93 -1.63"], "landing_from_below": ["In -1.39 0.81 -3.53", "Ta -1.91 1.10 0.03", "S 0.00 0.00 -0.94", "Ta -3.36 3.80 0.00", "S -1.65 2.91 1.59", "S -1.68 2.92 -1.61", "Ta 0.01 -2.21 -0.04", "S 1.68 -2.87 1.58", "S 1.69 -2.91 -1.62", "Ta 1.92 1.10 -0.03", "S 3.33 -0.02 1.58", "S 3.36 -0.01 -1.62", "Ta 0.01 3.84 -0.02", "S 1.64 2.88 1.58", "S 1.67 2.92 -1.63", "Ta 3.33 -1.92 -0.02", "Ta 3.35 3.79 -0.01", "Ta -4.97 1.01 0.00", "S -3.34 -0.03 1.59", "S -3.37 -0.01 -1.61", "S -5.01 2.89 1.57", "S -5.01 2.89 -1.60", "Ta -3.32 -1.93 -0.02", "S -1.68 -2.86 1.58", "S -1.69 -2.90 -1.63"], "top_of_the_path": ["In -1.31 1.19 -0.93", "Ta -3.24 1.08 1.21", "S 0.39 -0.32 -1.58", "Ta -3.32 4.04 -0.22", "S -1.71 2.87 1.39", "S -1.65 3.32 -1.97", "Ta 0.16 -2.22 0.03", "S 1.79 -2.89 1.63", "S 1.74 -2.94 -1.62", "Ta 1.98 1.00 -0.20", "S 3.37 0.02 1.50", "S 3.45 -0.04 -1.75", "Ta 0.03 3.98 -0.15", "S 1.56 2.79 1.42", "S 1.65 2.92 -1.72", "Ta 3.41 -1.94 -0.04", "Ta 3.35 3.78 -0.06", "Ta -5.37 1.28 -0.68", "S -3.07 -0.63 2.67", "S -3.48 -0.10 -1.01", "S -4.93 2.82 1.33", "S -4.98 3.16 -1.97", "Ta -3.28 -2.03 0.53", "S -1.43 -3.00 1.78", "S -1.74 -2.77 -1.36"]}, "run_times": ["relaxation with rev-vdW-DF2 in our DFT code (3 atoms): 9 s on 8 vCPUs (AMD EPYC).", "starting structures, relaxed by the learned potential PET-MAD-S 1.6 (47 atoms): 53 s on 4 vCPUs (AMD EPYC).", "rev-vdW-DF2 relaxations in our DFT code, with searches for lower electronic states, 24 runs (47 to 48 atoms): 70 to 214 s each on 16 vCPUs (AMD EPYC, Intel Xeon).", "a search for resting places and paths, by the learned potential PET-MAD-S 1.6 (48 atoms): 436 s on 8 vCPUs (Intel Xeon).", "rev-vdW-DF2 climbing elastic band in our DFT code, with a search for lower electronic states at its top, 3 runs (48 atoms): 414 to 762 s each on 16 vCPUs (AMD EPYC).", "single points in our DFT code, with searches for lower electronic states, by rev-vdW-DF2, r²SCAN+rVV10, RPBE, 7 runs (1 to 48 atoms): 198 to 1,341 s each on 16 vCPUs (AMD EPYC, Intel Xeon, Intel Xeon 6975P-C).", "single points in our DFT code, with searches for lower electronic states, by rev-vdW-DF2 (47 atoms): 103 s on 16 vCPUs (Intel Xeon).", "rev-vdW-DF2 relaxation of the solid metal in our DFT code (1 atoms): 24 s on 8 vCPUs (AMD EPYC)."]}